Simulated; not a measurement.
{"formula": "BiSn4TeSe2", "space_group": "P2/m", "property": "plasma frequency and Fermi velocity", "method": {"name": "r²SCAN+rVV10", "program": "The DFT code and BoltzTraP2 26.3.1", "known_error": "In our tests on 28 metals, its plasma frequencies missed the measured ones by 13% in the median and were mostly too high, most of all in the magnets Fe and FeSn, at 1.7 and 2.6 times the measured."}, "notes": ["BoltzTraP2 interpolated the bands from 1776 irreducible k-points. The sums over the Fermi surface are at 300 K, without spin–orbit coupling. The plasma frequency is Drude's, unscreened. All electrons are taken to have one mean free path λ, which isn't calculated. Correlations that make electrons heavier are left out."], "structure": {"cell": {"a": 7.467, "b": 4.322, "c": 7.547, "beta": 109.17}, "sites": [["Bi", "1a", 0, 0, 0], ["Sn", "2m", 0.2653, 0, 0.7567], ["Sn", "2n", 0.2611, 0.5, 0.2504], ["Te", "1f", 0, 0.5, 0.5], ["Se", "1e", 0.5, 0.5, 0], ["Se", "1g", 0.5, 0, 0.5]], "relaxed_in": "r²SCAN+rVV10", "starting_structure": "a calculated one from the Alexandria database"}, "values": {"plasma_frequency_eV": 4.15, "rms_fermi_velocity_1e5_m_per_s": 6.61, "resistivity_times_mean_free_path_1e-16_ohm_m2": 20.5, "lowest_plasma_frequency_eV": 3.97, "highest_plasma_frequency_eV": 4.44, "resistivity_times_mean_free_path_along_best_axis_1e-16_ohm_m2": 18.2, "resistivity_times_mean_free_path_along_worst_axis_1e-16_ohm_m2": 23.0}, "ground_state": {"method": "r²SCAN+rVV10", "program": "dft", "energy_above_hull_meV_per_atom": 95, "magnetic_order": "none"}, "notes_on_the_results": {"notes": ["The plasma frequency is 4.44 eV at 10° from [10−1], 4.04 along b and 3.97 at 11° from [101], with a root mean square of 4.15. On their own k-mesh, these sums have 0.43 states per eV and atom at the Fermi level.", "The resistivity times λ is 18.2 × 10⁻¹⁶ Ω m² at 10° from [10−1], 20.9 along b and 23.0 at 10° from [101], with a harmonic mean of 20.5."]}, "run_times": {"this_property": ["r²SCAN+rVV10 single point with band energies, 7 runs (8 atoms, 224 k-points): from 12 s (bands at 273 k-points) to 47 s (bands at 1,776 k-points) on 16 vCPUs (AMD EPYC), summing to 2.4 min.", "BoltzTraP2, band interpolation and Boltzmann transport, 4 runs (8 atoms, 3 bands): from 4 s (100 irreducible k-points) to 14 s (1,776 irreducible k-points) on 4 vCPUs (Intel Xeon), summing to 28 s.", "Together these used 40 vCPU-minutes."]}}